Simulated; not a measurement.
{"formula": "NiPdIrO6", "space_group": "P-31c", "property": "electric field gradients and quadrupole couplings", "method": {"name": "r²SCAN+U (U = 2.4 eV on Ni)", "program": "our DFT code", "known_error": "These runs use our DFT code's usual PAW data, as the ground state did."}, "notes": ["The gradients are for atoms at rest. Vzz is the tensor's principal value of largest size. A coupling is the size of eQVzz/h, for the isotope's tabulated quadrupole moment Q (Stone, IAEA, INDC(NDS)-0833, 2021).", "Spin–orbit coupling is left out, which can move the gradients at and beside Ir. In our tests it moved some heavy elements' by next to nothing, and Bi's in Bi₂Se₃ by over half.", "The gradients are those of the magnetic state, whose order, uneven filling of the orbitals or slight distortion can give a site a gradient or an asymmetry that the structure's symmetry forbids. Where it makes a site's atoms differ, the largest is given. An NQR line leaves out the hyperfine field of that order, which would split it.", "The gradient at Ir depends on how its open d shell is filled, which spin–orbit coupling, left out here, can change. In our tests on four salts of Fe with nearly degenerate d orbitals, the splittings were mostly 1.6 to 3 times too large.", "The remaining notes are on the crystal's structure and ground state.", "The magnetic orders were compared without spin–orbit coupling, which is strong on Ir, and can change which is lowest.", "r²SCAN+U can choose the wrong magnetic order, or give one to a crystal that really has none."], "caution": "The crystal's structure or ground state is in some doubt; see the notes after the results.", "structure": {"cell": {"a": 5.051, "c": 8.657}, "sites": [["Ni", "2b", 0, 0, 0], ["Pd", "2c", "1/3", "2/3", 0.25], ["Ir", "2d", "2/3", "1/3", 0.25], ["O", "12i", 0.0091, 0.3529, 0.6274]], "relaxed_in": "r²SCAN+U (U = 2.4 eV on Ni)", "starting_structure": "a calculated one from the Alexandria database"}, "values": {"sites": {"Ni": {"Vzz_1e21_V_per_m2": 0.26, "asymmetry": 0.0, "isotope": "61Ni", "quadrupole_coupling_size_MHz": 1.04, "highest_NQR_line_MHz": 0.518}, "Pd": {"Vzz_1e21_V_per_m2": null}, "Ir": {"Vzz_1e21_V_per_m2": 5.93, "asymmetry": 0.0, "Vzz_axis": "along c", "isotope": "191Ir", "quadrupole_coupling_size_MHz": 117, "highest_NQR_line_MHz": 58.5}, "O": {"Vzz_1e21_V_per_m2": -10.1, "asymmetry": 0.39, "isotope": "17O", "quadrupole_coupling_size_MHz": 6.24, "highest_NQR_line_MHz": 1.82}}}, "ground_state": {"method": "r²SCAN+U", "program": "our DFT code", "energy_above_hull_meV_per_atom": 85, "magnetic_order": "ferrimagnetic", "kind_of_order_is_decided_in_this_method": false}, "notes_on_the_results": {"notes": ["In 10²¹ V/m², Vzz comes out as −0.71 (asymmetry 0.00) at Pd. That isn't given as a value, since it's what is left of large parts that cancel, on which our codes have disagreed.", "By Löwdin's projections in our DFT code, Ir's d orbitals hold 6.61 electrons, and dxy + dx²−y² − (dxz + dyz)/2 − dz² is −0.02, with z along the axis of Vzz. These counts move charge from anions to cations, so they compare only between sites with like neighbours, and to about 0.03 electron. A positive imbalance makes Vzz more positive, but uneven p orbitals, which aren't counted, often outweigh it.", "The gradient at Ir is less sure than the known error says.", "The gradient at Ni is less sure than the known error says. In our repeats of gradients over 0.3 × 10²¹ V/m² that passed our other checks, our DFT code's and VASP's sizes differed by over a quarter at 17 of 48 sites of Ni, against 4% of the sites of most other elements.", "The remaining notes are on the crystal's structure and ground state.", "The magnetic order is undecided, since the lowest states are too close to rank with confidence.", "The gap depends on the order: in r²SCAN+U and on the same k-points, another state, with opposed spins and no net moment, has a gap that is 0.23 eV wider.", "The electrons with a U may settle in several states, and this is the lowest that a search found in this cell.", "The crystal has moments on Ir, which has no U, and in our tests on such compounds so narrow a gap in r²SCAN+U was typically a seventh of HSE06's."]}, "run_times": {"this_property": ["Our DFT code, r²SCAN+U single point with electric field gradients (18 atoms, 320 k-points, spin-polarised): 2.9 min on 4 vCPUs (Intel Xeon).", "Our DFT code, r²SCAN+U single point (18 atoms, 320 k-points, spin-polarised): 36 s on 16 vCPUs (Intel Xeon).", "Together these used 21 vCPU-minutes."]}}